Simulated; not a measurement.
{"formula": "BaAuO2", "space_group": "P6_3/mmc", "property": "plasma frequency and Fermi velocity", "method": {"name": "r²SCAN", "program": "The DFT code and BoltzTraP2 26.3.1", "known_error": "In our tests on 28 metals, its plasma frequencies missed the measured ones by 13% in the median and were mostly too high, most of all in the magnets Fe and FeSn, at 1.7 and 2.6 times the measured."}, "notes": ["BoltzTraP2 interpolated the bands from 9966 irreducible k-points. The sums over the Fermi surface are at 300 K, without spin–orbit coupling. The plasma frequency is Drude's, unscreened. All electrons are taken to have one mean free path λ, which isn't calculated. Correlations that make electrons heavier are left out.", "These are the figures of the magnetic order that is given, and can change much with that order.", "The remaining notes are on the crystal's structure and ground state.", "Without a U, r²SCAN can turn an insulating oxide or halide with moments into a metal.", "r²SCAN can give a metal moments that are too large, or that the real one lacks, and can choose the wrong order."], "caution": "Some of these results are doubtful; see the notes after them.", "structure": {"cell": {"a": 4.236, "c": 12.025}, "sites": [["Ba", "2a", 0, 0, 0], ["Au", "2c", "1/3", "2/3", 0.25], ["O", "4f", "1/3", "2/3", 0.0911]], "relaxed_in": "r²SCAN", "starting_structure": "a calculated one from the Alexandria database"}, "values": {"plasma_frequency_eV": 1.95, "rms_fermi_velocity_1e5_m_per_s": 1.88, "resistivity_times_mean_free_path_1e-16_ohm_m2": 26.9, "lowest_plasma_frequency_eV": 1.1, "highest_plasma_frequency_eV": 2.99, "resistivity_times_mean_free_path_along_best_axis_1e-16_ohm_m2": 12.5, "resistivity_times_mean_free_path_along_worst_axis_1e-16_ohm_m2": 63.1, "spin_polarisation_of_current_percent": -100}, "ground_state": {"method": "r²SCAN", "program": "dft", "energy_above_hull_meV_per_atom": 170, "magnetic_order": "ferromagnetic", "kind_of_order_is_decided_in_this_method": false}, "notes_on_the_results": {"notes": ["The plasma frequency is 1.10 eV in the ab plane and 2.99 along c, with a root mean square of 1.95.", "The resistivity times λ is 63.1 × 10⁻¹⁶ Ω m² in the ab plane and 12.5 along c, with a harmonic mean of 26.9.", "The mean plasma frequency is 0.00 eV for the majority spin and 1.95 eV for the minority spin, which add in squares. In these sums the two spins have 0.00 and 0.96 states per eV and atom. With one relaxation time, the current's spin polarisation is 100%, in favour of the minority spin.", "These figures aren't quite converged: between the two densest k-meshes that were used, the lowest, the middle and the highest plasma frequency differ by 0.02, 0.02 and 0.17 eV, and their root mean square by 4%.", "The remaining notes are on the crystal's structure and ground state.", "Another structure of this formula, one from the Materials Project in space group C2/m, lies 116 meV per atom below the crystal.", "The magnetic order is undecided, since the lowest states are too close to rank with confidence.", "Spin–orbit coupling takes the ground state's density of states at the Fermi level from 0.97 to 0.70 per eV per atom. So large a change may come from a sharp peak, and is then unreliable."]}, "run_times": {"this_property": ["r²SCAN single point with band energies, 25 runs (8 atoms, 576 k-points, spin-polarised): from 17 s (bands at 320 k-points) to 2.0 min (bands at 906 k-points) on 16 vCPUs, summing to 15 min.", "BoltzTraP2, band interpolation and Boltzmann transport, 4 runs (8 atoms, 4 bands): from 3 s (89 irreducible k-points) to 9 s (1,278 irreducible k-points) on 4 vCPUs (Intel Xeon), summing to 18 s.", "BoltzTraP2, band interpolation and Boltzmann transport, 2 runs (8 atoms, 4 bands): 37 s (3,390 irreducible k-points) and 6.2 min (9,966 irreducible k-points) on 32 vCPUs.", "Together these used 7.8 vCPU-hours."]}}